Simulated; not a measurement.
{"formula": "CaPt2Al9", "space_group": "I4_1/amd", "property": "optical response and colour of a metal", "method": {"name": "r²SCAN", "program": "dft", "known_error": "In our tests on 21 metals, its reflectance near 633 nm missed the measured one by 4 percentage points in the median, but by 19 to 28 in copper, TiN and AuAl₂, and in an earlier test by 38 in VN."}, "notes": ["The spectrum is that of independent particles, without local fields or spin–orbit coupling. The free electrons' damping isn't calculated, but taken as 0.1 eV. The transitions between bands are smeared by 0.1 eV, and their lifetimes, which would smooth peaks and dips, are left out.", "A reflectance is a flat surface's at normal incidence, and the colour is that of its mirror reflection in daylight. They and ε are means over polarisations. The film is free-standing and has that mean ε, and the sunlight is AM1.5G. The sphere is far smaller than the wavelength, and a value for a range is a mean over photon energy.", "The lowest plasmon is taken as the first energy at which ε₁ rises through zero with an ε₂ under 2, or under 5 if that zero is sharp. The strongest peak of energy loss can lie far higher. Over 8 eV ε₁ often grazes zero, so the plasmon can be many eV wide, and another zero could have counted. Its energy hasn't been tested against measurement."], "values": {"unscreened_plasma_energy_of_free_electrons_eV": 3.3, "least_unscreened_plasma_energy_over_polarisations_eV": 2.19, "polarisation_of_plasmon_and_onset": "along c", "lowest_plasmon_eV": 16.66, "interband_onset_eV": null, "reflectance_percent": {"450 nm": 63, "550 nm": 65, "633 nm": 67, "650 nm": 68}, "permittivity_at_633_nm": {"ε1": -9.2, "ε2": 31}, "interband_ε2": {"0.5 eV": 96, "0.75 eV": 72, "1 eV": 61, "1.25 eV": 47, "1.5 eV": 39, "2 eV": 30, "3 eV": 17, "5 eV": 6.4}, "plasmonic_quality_−ε1/ε2_at_633_nm": 0.3, "colour_CIELAB": {"L*": 85, "a*": 1, "b*": 1, "C*": 2}, "sunlight_absorbed_by_an_opaque_piece_percent": 32, "daylight_through_a_10_nm_film_percent": 15, "width_of_hyperbolic_range_eV": 0.0, "absorption_of_a_small_sphere_in_water_um2_per_um3": {"400 to 700 nm": 11, "700 to 1350 nm": 2.9}, "mean_interband_ε2_from_800_to_2500_nm": 60}, "structure": {"origin_choice": 2, "cell": {"a": 10.721, "c": 7.063}, "sites": [["Ca", "4a", 0, 0.75, 0.125], ["Pt", "8d", 0, 0, 0.5], ["Al", "4b", 0, 0.25, 0.375], ["Al", "32i", 0.1218, 0.0492, 0.1804]], "relaxed_in": "r²SCAN", "starting_structure": "a calculated one from the Alexandria database"}, "ground_state": {"method": "r²SCAN", "program": "dft", "energy_above_hull_meV_per_atom": 90, "magnetic_order": "none"}, "notes_on_the_results": {"notes": ["The free electrons' plasma energy is 3.30 eV (2.2 across c and 4.8 along c). The plasmon is given for light polarised along c, where the crystal conducts best. With the transitions between bands, the lowest plasmon lies at 16.66 eV, where that polarisation's ε₁ rises through zero and ε₂, with the free electrons' part, is 0.39.", "For light polarised along c, the ε₂ of the transitions between bands is already over 1 at 0.3 eV, the lowest energy that is looked at, so no onset is given. A clear window, in which it stays under 1 just above the plasmon, is looked for only where the plasmon lies under 5 eV.", "At 633 nm, depending on the polarisation, it reflects 65% across c and 71% along c, a contrast of 6 points.", "The absorption of a small sphere of it in water has no strong, clear peak between 0.5 and 5 eV, but rises to 82 μm² per μm³ by 5 eV. The sphere's plasmon needs ε₁ near −3.5 and a small ε₂.", "From 0.3 eV, the lowest energy that is looked at, to 1.70 eV, ε₁ is negative for one polarisation and positive for another. But to count as hyperbolic it has to be larger in size than ε₂ in both, and no such range is 0.05 eV wide. Within that stretch it comes nearest at 0.68 eV, where ε is 33 + 62i across c and −72 + 110i along c."]}, "run_times": {"this_property": ["r²SCAN single point with independent-particle optics (24 atoms, 160 k-points, 80-point k-mesh for the optics, 224 bands, k·p interpolation between the k-points): 57 s on 16 vCPUs (Intel Xeon)."]}}